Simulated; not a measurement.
{"formula": "Mg4In3Sn2", "space_group": "P-1", "property": "orbital make-up of the electronic states", "method": {"name": "r²SCAN, with Löwdin's projections of the states", "program": "our DFT code", "known_error": "In our tests on 61 crystals, our DFT code and VASP agreed within 0.05 eV on a centre and 1 point on a share nine times in ten, but another choice of orbitals often changes a share by 10 to 60% of itself, and typically moves a centre by 0.1 eV, or by 0.3 for an early metal's d and 0.7 for a metal's p."}, "notes": ["Our DFT code projects the states on free atoms' orbitals, made orthogonal by Löwdin's method, and our own script averages over energy, so counts and shares are approximate.", "A shell's centre is the mean energy of the middle 80% of its filled states, over all its element's atoms, and its marks are the means around their 10% and 90% points. Its count includes its share of the bonds, so a formally empty shell has one too.", "Energies are from the Fermi level, and states are counted down to −17 eV. A shell may have gaps between its marks, so its centre is a mean and needn't be a level. Weight in a distant band can pull a mark far out, and the centre too.", "Densities of states are of both spins, and are converged to about 5%, except beside narrow peaks and in dips. Those at the Fermi level are averaged over about 0.1 eV, so beside a steep edge they take in its tail.", "The rest of the states lies in shells that aren't named, such as most elements' outer s, or in no orbital, as between the atoms. Most metals' empty p shells aren't projected on, so their neighbours' counts and shares take in part of that weight.", "These states are calculated without spin–orbit coupling, which would split In 5p and Sn 5p."], "structure": {"cell": {"a": 4.472, "b": 5.411, "c": 9.919, "alpha": 101.96, "beta": 90.45, "gamma": 114.85}, "sites": [["Mg", "2i", 0.0052, 0.0064, 0.3316], ["Mg", "2i", 0.3347, 0.6664, 0.1117], ["In", "1a", 0, 0, 0], ["In", "2i", 0.3362, 0.6674, 0.4408], ["Sn", "2i", 0.3328, 0.6709, 0.7897]], "relaxed_in": "r²SCAN", "starting_structure": "a calculated one from the Alexandria database"}, "values": {"filled_shells": {"In 5s": {"electrons_per_atom": 1.5, "centre_eV": -5.15, "lower_mark_eV": -8.6, "upper_mark_eV": -1.2}, "In 5p": {"electrons_per_atom": 2.5, "centre_eV": -3.25, "lower_mark_eV": -7.8, "upper_mark_eV": -0.6}, "Sn 5s": {"electrons_per_atom": 1.7, "centre_eV": -7.05, "lower_mark_eV": -9.4, "upper_mark_eV": -2.1}, "Sn 5p": {"electrons_per_atom": 3.2, "centre_eV": -2.97, "lower_mark_eV": -6.4, "upper_mark_eV": -0.6}}, "states_at_the_fermi_level_per_eV_per_atom": 0.38, "mean_states_per_eV_per_atom_in_ranges_from_the_fermi_level": {"−1.5 to 0 eV": 0.39, "−0.3 to 0 eV": 0.4, "0 to 0.3 eV": 0.37, "0 to 1.5 eV": 0.41}, "shares_at_the_fermi_level_percent": {"In 5p": 35, "Sn 5p": 27, "In 5s": 11, "Sn 5s": 4, "the rest": 23}, "states_at_the_fermi_level_per_eV_per_atom_of_its_element": {"In 5s": 0.13, "In 5p": 0.4, "Sn 5s": 0.07, "Sn 5p": 0.47}}, "ground_state": {"method": "r²SCAN", "program": "our DFT code", "energy_above_hull_meV_per_atom": 91, "magnetic_order": "none"}, "notes_on_the_results": {"notes": ["Within 1.5 eV of the Fermi level the density of states, per eV and atom and averaged over about 0.1 eV, is highest (0.46) at +1.35 eV. Within 1.5 eV of the Fermi level it is lowest (0.35) at −1.20 eV."]}, "run_times": {"this_property": ["Our DFT code, r²SCAN single point with density of states (9 atoms, 288 k-points, 1,568-point k-mesh for the density of states): 48 s on 16 vCPUs (AMD EPYC)."]}}